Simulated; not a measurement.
{"formula": "NaPu2Cl6", "space_group": "P4_2/mnm", "property": "magnetic ground state among collinear orders", "method": {"name": "r²SCAN+rVV10", "program": "dft", "known_error": "On compounds of Ce, Yb and the actinides in our tests, it told rightly whether a magnet has a net moment or is an antiferromagnet in 29 of 41, and gave moments to 30 of 43 that have no magnetic order."}, "notes": ["The moments are spins alone, and a site's is that within a sphere whose radius is about 0.4 of its atom's shortest bond.", "The values with spin–orbit coupling rest on a further run, with no atom moved and the spins started along c. All the others leave it out. A small change in an actinide's spin doesn't show that the coupling matters little.", "A partly filled 5f shell has several states in r²SCAN, and a calculation can end in one that is up to 0.1 eV per atom above the lowest, with another gap and another ranking of the magnetic orders. In our tests, r²SCAN put plutonium's dihalides, Pu₂Cl₅ and Pu₂Br₅ 50 to 150 meV per atom below mixtures of the metal and the trihalide. That is doubtful, since a study of the phase diagram of Pu and PuCl₃ found no lower chloride (Los Alamos report LADC-5728).", "The moments on plutonium are the spins alone, without the orbital moment, which opposes the spin and is usually as large or larger. The real moments on plutonium, and their order, may be quite different, or they may vanish. With five 5f electrons plutonium's real moment is about 1 μB at most, and with six it is zero, so a larger spin here doesn't mean a larger real moment.", "r²SCAN puts the filled 5f levels of plutonium too high and the empty ones too low, so the real gap may be much wider than r²SCAN's, as it was by 1.5 to 2 eV in our tests of three dioxides.", "The ground state's two gaps alone don't show whether spin–orbit coupling has inverted the bands."], "caution": "Some of these results are doubtful; see the notes after them.", "structure": {"cell": {"a": 6.461, "c": 12.815}, "sites": [["Na", "2a", 0, 0, 0], ["Pu", "4e", 0, 0, 0.3344], ["Cl", "4f", 0.3021, 0.3021, 0], ["Cl", "8j", 0.3036, 0.3036, 0.3347]], "relaxed_in": "r²SCAN+rVV10", "starting_structure": "a calculated one from the Alexandria database"}, "values": {"magnetic_order": "ferromagnetic", "kind_of_order_is_decided_in_this_method": true, "net_moment_μB_per_formula_unit": 11.0, "magnetisation_T": 0.48, "site_moments_μB": {"Pu": 5.11}, "with_spin_orbit": {"sizes_of_spin_moments_μB": {"Pu": 4.94}, "net_spin_moment_μB_per_formula_unit": 10.72}, "without_it_on_the_same_k_points": {"sizes_of_spin_moments_μB": {"Pu": 5.11}, "net_spin_moment_μB_per_formula_unit": 11.0}}, "ground_state": {"method": "r²SCAN+rVV10", "program": "dft", "energy_above_hull_meV_per_atom": 99}, "notes_on_the_results": {"notes": ["By their coarse meshes of k-points, the list's energies can be several meV off.", "The crystal lies 99 meV per atom above another structure of this formula, one from our own calculations in space group P-3.", "This is the lowest state found from nine collinear starts. The list's distances and energies, per Pu, are from rougher runs with fewer k-points, on the structure relaxed from parallel spins. An order that turns over less often, as with two layers up and two down, or unevenly, as with one spin in four, lies closer to parallel spins, at +5.3 meV per Pu with the full k-points, but isn't counted as the best other state. The list leaves out further states, from +43 up."]}}